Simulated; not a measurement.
{"formula": "LaGa4Al", "space_group": "Cmcm", "property": "optical response and colour of a metal", "method": {"name": "r²SCAN", "program": "dft", "known_error": "In our tests on 21 metals, its reflectance near 633 nm missed the measured one by 4 percentage points in the median, but by 19 to 28 in copper, TiN and AuAl₂, and in an earlier test by 38 in VN."}, "notes": ["The spectrum is that of independent particles, without local fields or spin–orbit coupling. The free electrons' damping isn't calculated, but taken as 0.1 eV. The transitions between bands are smeared by 0.1 eV, and their lifetimes, which would smooth peaks and dips, are left out.", "A reflectance is a flat surface's at normal incidence, and the colour is that of its mirror reflection in daylight. They and ε are means over polarisations. The film is free-standing and has that mean ε, and the sunlight is AM1.5G. The sphere is far smaller than the wavelength, and a value for a range is a mean over photon energy.", "r²SCAN misplaces the f levels of La, so the transitions from or to them are unreliable.", "The lowest plasmon is taken as the first energy at which ε₁ rises through zero with an ε₂ under 2, or under 5 if that zero is sharp. The strongest peak of energy loss can lie far higher. Over 8 eV ε₁ often grazes zero, so the plasmon can be many eV wide, and another zero could have counted. Its energy hasn't been tested against measurement."], "structure": {"cell": {"a": 4.452, "b": 16.625, "c": 6.56}, "sites": [["La", "4c", 0, 0.3869, 0.25], ["Ga", "4a", 0, 0, 0], ["Ga", "4c", 0, 0.569, 0.25], ["Ga", "8f", 0, 0.1725, 0.0565], ["Al", "4c", 0, 0.7246, 0.25]], "relaxed_in": "r²SCAN", "starting_structure": "a calculated one from the Alexandria database"}, "values": {"unscreened_plasma_energy_of_free_electrons_eV": 5.54, "least_unscreened_plasma_energy_over_polarisations_eV": 5.15, "polarisation_of_plasmon_and_onset": "along a", "lowest_plasmon_eV": 13.45, "interband_onset_eV": null, "reflectance_percent": {"450 nm": 67, "550 nm": 72, "633 nm": 74, "650 nm": 75}, "permittivity_at_633_nm": {"ε1": -20, "ε2": 25}, "interband_ε2": {"0.5 eV": 134, "0.75 eV": 81, "1 eV": 65, "1.25 eV": 52, "1.5 eV": 41, "2 eV": 24, "3 eV": 16, "5 eV": 5.8}, "plasmonic_quality_−ε1/ε2_at_633_nm": 0.78, "colour_CIELAB": {"L*": 88, "a*": 0, "b*": 4, "C*": 4}, "sunlight_absorbed_by_an_opaque_piece_percent": 25, "daylight_through_a_10_nm_film_percent": 16, "width_of_hyperbolic_range_eV": 0.0, "absorption_of_a_small_sphere_in_water_um2_per_um3": {"400 to 700 nm": 11, "700 to 1350 nm": 2.4}, "mean_interband_ε2_from_800_to_2500_nm": 69}, "ground_state": {"method": "r²SCAN", "program": "dft", "energy_above_hull_meV_per_atom": 119, "magnetic_order": "none"}, "notes_on_the_results": {"notes": ["The free electrons' plasma energy is 5.54 eV (6.2 along a, 5.2 along b and 5.2 along c). The plasmon is given for light polarised along a, where the crystal conducts best. With the transitions between bands, the lowest plasmon lies at 13.45 eV, where that polarisation's ε₁ rises through zero and ε₂, with the free electrons' part, is 0.15.", "For light polarised along a, the ε₂ of the transitions between bands is already over 1 at 0.3 eV, the lowest energy that is looked at, so no onset is given. A clear window, in which it stays under 1 just above the plasmon, is looked for only where the plasmon lies under 5 eV.", "At 633 nm, depending on the polarisation, it reflects 77% along a, 76% along b and 68% along c, a contrast of 9 points.", "The absorption of a small sphere of it in water has no strong, clear peak between 0.5 and 5 eV, but rises to 72 μm² per μm³ by 5 eV. The sphere's plasmon needs ε₁ near −3.5 and a small ε₂."]}, "run_times": {"this_property": ["r²SCAN single point with independent-particle optics (12 atoms, 240 k-points, 120-point k-mesh for the optics, 162 bands, k·p interpolation between the k-points): 2.1 min on 4 vCPUs (Intel Xeon)."]}}